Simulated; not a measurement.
{"formula": "BaCu(TeO3)2", "space_group": "C2/c", "property": "Bader charges", "method": {"name": "r²SCAN+U (U = 3 eV on Cu), with Bader's analysis of the density", "program": "our DFT code", "known_error": "In our tests on over 100 crystals, our DFT code's and VASP's mean charges of an element differed by 0.01 e in the median, and by about 0.3 e at most, in perchlorates, where our DFT code's match a calculation with all the electrons."}, "notes": ["A Bader charge is not an oxidation state: in a salt it's usually smaller, and in an alloy it also counts how the atoms share the space.", "Our own script averages the atoms' charges, and gives any maximum of the density on a bond between two like atoms of a non-metal or metalloid to those atoms.", "The values leave out spin–orbit coupling.", "The remaining notes are on the crystal's structure and ground state.", "In our tests on ten oxides and oxychlorides of divalent Cu, the gap in r²SCAN with a U missed measured ones by 0.4 eV on average, and was from 1.0 too narrow to 0.4 too wide.", "r²SCAN+U can choose the wrong magnetic order, or give one to a crystal that really has none."], "values": {"mean_charges_e": {"Ba": 1.7, "Cu": 1.14, "Te": 2.27, "O": -1.23}, "mean_basin_volumes_Å3": {"Ba": 26.0, "Cu": 10.9, "Te": 19.4, "O": 17.0}}, "structure": {"cell": {"a": 8.363, "b": 5.309, "c": 16.108, "beta": 90.11}, "sites": [["Ba", "4e", 0, 0.037, 0.25], ["Cu", "4a", 0, 0, 0], ["Te", "8f", 0.1517, 0.4995, 0.415], ["O", "8f", 0.0494, 0.1876, 0.9012], ["O", "8f", 0.0337, 0.2967, 0.0711], ["O", "8f", 0.1883, 0.4379, 0.3041]], "relaxed_in": "r²SCAN+U (U = 3 eV on Cu)", "starting_structure": "a calculated one from the Open Quantum Materials Database"}, "ground_state": {"method": "r²SCAN+U", "program": "our DFT code", "energy_above_hull_meV_per_atom": 24, "magnetic_order": "antiferromagnetic"}, "run_times": {"this_property": ["Our DFT code, r²SCAN+U single point with Bader charges (40 atoms, 60 k-points, spin-polarised): 3.6 min on 16 vCPUs (AMD EPYC)."]}}